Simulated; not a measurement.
{"reaction": "Ni(PF3)4 → Ni(PF3)3 + PF3", "what": "Loss of PF3 from tetrakis(trifluorophosphine)nickel as a neutral molecule, in the gas", "ligands": {"PF3": "trifluorophosphine"}, "about": "Each species is calculated as one uncharged molecule in vacuum, in its lowest form found, whatever its form in a real solid, liquid or vapour. Molecules are chosen to fill series, and some have never been made.", "series": ["Loss of PF3 from M(PF3)4 as a neutral molecule, in the gas", "Loss of L from NiL4 as a neutral molecule, in the gas", "Loss of PF3 from Ni(PF3)ₙ as a neutral molecule, in the gas"], "method": {"program": "The DFT code, in Gaussian basis sets, with all electrons and scalar relativity (X2C).", "structures": "Shapes, conformers and spins were searched with the learned potential OrbMol-v2. The lowest few of each spin were then relaxed in PBE0-D3(BJ), which also gave the harmonic vibrations. That used x2c-TZVPPall on C and H, and the energies' basis on other atoms.", "energies": "Single points on those structures, each with a search for lower electronic states, in x2c-TZVPPall (quadruple zeta from K on) with added diffuse functions, and with no counterpoise correction. Open shells are unrestricted, and so is a singlet where that lowers it. Each species has the spin that is lowest in ωB97M-V, which is the main method. ωB97M(2) is a double hybrid.", "CCSD(T)": "On restricted Hartree–Fock orbitals, in x2c-TZVPPall, plus MP2's change on going to x2c-QZVPPall with added diffuse functions. Hf to Hg instead have cc-pwCVTZ-PP and cc-pwCVQZ-PP, with core potentials. The valence is correlated, with any shells just under it, and the rest is frozen. It isn't extrapolated to a complete basis.", "thermal_terms": "An ideal gas at 1 bar, of rigid rotors with PBE0-D3(BJ)'s unscaled harmonic vibrations. The entropy of modes under about 100 cm⁻¹ is damped by Grimme's formula. Only one conformer counts, so entropies and free energies of floppy molecules are rough. All the methods share these terms, and the spin–orbit shift.", "charges_and_bond_orders": "Intrinsic charges and spin populations come from the DFT code's own form of intrinsic atomic orbitals, and bond orders are Wiberg–Mayer indices in similar orbitals.", "spin_orbit_coupling": "Only degenerate radicals' first-order lowering is counted, from their PBE0 orbitals, or for a free atom from the DFT code's built-in PBE atom."}, "check_against_measurements": "On 25 measured binding enthalpies of neutral ligands (mostly CO on transition metals, and amines and ethers on group 13), ωB97M-V is off by a mean of 13 kJ/mol (12%), and misses the marks that were set beforehand. Its changes between like molecules are 52% off, and 23 of the 27 clear ones have the right sign. The other methods' mean errors are PBE0-D3(BJ) 14% (a miss), r²SCAN-D4 17% (a miss), ωB97M(2) 27% (a miss), CCSD(T) 9.9% on 18. CCSD(T)'s leaves out 2 cases with a free Cu atom or opposed spins, withheld by a rule made after this check showed that such values can be far off.", "check_of_the_search": "Of 139 random reactions that were searched again, with 2.5 times the effort and other random starts, 0 of 263 species and 2 of 32 saddles came out over 4 kJ/mol lower. The largest fall in a barrier was 41 kJ/mol (13%). The reaction enthalpies moved by a mean of 0.1 kJ/mol (0.04%). That leaves out 1 whose repeat hadn't ended.", "products_less_reactants": {"enthalpy_at_298_K_kJ_per_mol": {"ωB97M-V": 139.8, "PBE0-D3(BJ)": 151.9, "r²SCAN-D4": 174.3, "ωB97M(2)": 187.9, "CCSD(T)": 159.0}, "agreement": "The 5 values agree on its sign. They span 48 kJ/mol, or 34% of ωB97M-V's.", "its_parts_kJ_per_mol": {"ωB97M-V electronic energy": 147.1, "spin–orbit shift": 0.0, "PBE0-D3(BJ) zero-point energy": -7.6, "heating to 298 K": 0.3}, "PBE0-D3(BJ)_entropy_at_298_K_J_per_mol_K": 200, "ωB97M-V_Gibbs_energy_at_1_bar_kJ_per_mol": {"298 K": 80, "500 K": 38, "700 K": -4}, "D3(BJ)_dispersion's_part_of_PBE0's_value_kJ_per_mol": 21.2}, "the_broken_bond_in_PBE0-D3(BJ)": {"ligand": "PF3", "distances_Å": {"Ni–P": 2.074}, "bond_order": 0.51, "relaxed_force_constant_N_per_m": 203, "ligand's_intrinsic_charge_e": -0.05, "ligand's_Bader_charge_e": 0.02, "electronic_energy_to_part_the_unrelaxed_fragments_kJ_per_mol": 189, "their_relaxation_afterwards_kJ_per_mol": {"the rest": -29, "the ligand": -1}}, "repeat_with_ωB97M-V's_structures": {"reaction": {"enthalpy_at_298_K_kJ_per_mol": {"ωB97M-V": 139.8, "PBE0-D3(BJ)": 151.9, "r²SCAN-D4": 174.1, "ωB97M(2)": 187.9}, "change_from_the_first_kJ_per_mol": {"ωB97M-V electronic energy": 0.0, "zero-point energy": 0.2}}}, "ceilings_on_the_rate": {"method": "A rough ceiling, as no path was searched: the equilibrium constant, times the rate at which the two products would rejoin if every collision of hard spheres 5 Å across did so, and at most kT/h. A barrier to rejoining, a change of spin or the need to line up makes the real rate lower, perhaps by powers of ten. It's the forward rate alone, in the high-pressure limit, so a small molecule at a reactor's pressure can be far slower, and a surface far faster. The rates aren't checked against measurements, and an error of 10 kJ/mol changes one 8-fold at 300 °C. The methods share their entropies, whose error can be tenfold too, and isn't in the spread.", "200 °C": {"log10_of_the_rate_per_s": {"ωB97M-V": 4.9, "PBE0-D3(BJ)": 3.5, "r²SCAN-D4": 1.1, "ωB97M(2)": -0.4, "CCSD(T)": 2.8}, "spread_across_methods_in_powers_of_ten": 5.3, "in_ωB97M-V": {"set_by": "the products' parting", "ΔH_kJ_per_mol": 138, "log10_of_the_prefactor_of_exp(−ΔH/RT)_per_s": 20.1}}, "300 °C": {"log10_of_the_rate_per_s": {"ωB97M-V": 7.6, "PBE0-D3(BJ)": 6.5, "r²SCAN-D4": 4.5, "ωB97M(2)": 3.2, "CCSD(T)": 5.8}, "spread_across_methods_in_powers_of_ten": 4.4, "in_ωB97M-V": {"set_by": "the products' parting", "ΔH_kJ_per_mol": 136, "log10_of_the_prefactor_of_exp(−ΔH/RT)_per_s": 20.0}}, "400 °C": {"log10_of_the_rate_per_s": {"ωB97M-V": 9.5, "PBE0-D3(BJ)": 8.5, "r²SCAN-D4": 6.8, "ωB97M(2)": 5.8, "CCSD(T)": 8.0}, "spread_across_methods_in_powers_of_ten": 3.7, "in_ωB97M-V": {"set_by": "the products' parting", "ΔH_kJ_per_mol": 135, "log10_of_the_prefactor_of_exp(−ΔH/RT)_per_s": 19.9}}}, "species": [{"species": "Ni(PF3)4", "name": "tetrakis(trifluorophosphine)nickel", "formula": "F12NiP4", "spin": "singlet", "starts_relaxed": {"by the learned potential": 16, "by DFT, until clearly higher": 3}, "in_PBE0-D3(BJ)": {"bonds_to_the_centre": [{"ligand": "PF3", "count": 4, "distances_Å": {"Ni–P": 2.074}, "bond_order": 0.51, "relaxed_force_constant_N_per_m": 203, "ligand's_intrinsic_charge_e": -0.05}], "angles_degrees": {"P–Ni–P": [109, 110]}, "centre's_charge_e": {"intrinsic": 0.19, "Bader": -0.09}, "dipole_moment_D": 0.0, "highest_filled_level_eV": -8.21, "orbital_gap_eV": 7.26, "zero_point_energy_kJ_per_mol": 112.4, "entropy_at_298_K_J_per_mol_K": 619, "strongest_harmonic_infrared_bands_[cm⁻¹,km/mol]": [[328, 6], [384, 39], [511, 481], [866, 1135], [906, 1759]], "atoms_Å": "Ni 0.000 0.000 0.000; F 2.366 -1.333 -1.588; P 0.964 -1.573 -0.948; F 1.309 -2.861 -0.140; F 0.281 -2.259 -2.171; F 1.442 -0.358 2.774; P 1.132 0.639 1.615; F 2.585 1.154 1.376; F 0.620 1.829 2.484; F -1.075 1.337 -2.637; P -0.232 1.561 -1.345; F -0.903 2.888 -0.873; F 1.032 2.183 -2.015; F -1.945 -1.781 1.716; P -1.860 -0.628 0.670; F -2.894 -1.187 -0.356; F -2.796 0.389 1.391"}}, {"species": "Ni(PF3)3", "name": "tris(trifluorophosphine)nickel", "formula": "F9NiP3", "spin": "singlet", "starts_relaxed": {"by the learned potential": 16, "by DFT, until clearly higher": 3}, "in_PBE0-D3(BJ)": {"bonds_to_the_centre": [{"ligand": "PF3", "count": 3, "distances_Å": {"Ni–P": 2.073}, "bond_order": 0.59, "relaxed_force_constant_N_per_m": 193, "ligand's_intrinsic_charge_e": -0.01}], "angles_degrees": {"P–Ni–P": [117, 121, 122]}, "centre's_charge_e": {"intrinsic": 0.04, "Bader": 0.02}, "dipole_moment_D": 0.1, "highest_filled_level_eV": -7.69, "orbital_gap_eV": 4.84, "zero_point_energy_kJ_per_mol": 82.3, "entropy_at_298_K_J_per_mol_K": 546, "strongest_harmonic_infrared_bands_[cm⁻¹,km/mol]": [[375, 22], [504, 432], [858, 914], [888, 988], [896, 389]], "atoms_Å": "Ni 0.000 0.000 0.000; F 2.996 0.220 1.015; P 1.507 -0.017 1.424; F 1.398 1.061 2.546; F 1.758 -1.267 2.327; F -2.149 -2.074 -0.952; P -1.716 -1.138 0.221; F -1.887 -2.180 1.373; F -3.057 -0.371 0.439; F -1.078 2.092 -2.082; P 0.135 1.191 -1.689; F 1.244 2.281 -1.859; F 0.352 0.456 -3.048"}}, {"species": "PF3", "name": "phosphorus trifluoride", "formula": "F3P", "smiles": "FP(F)F", "spin": "singlet"}], "run_times": ["search over shapes, conformers and spins, with the learned potential OrbMol-v2, 3 runs (4 to 17 atoms): 13 to 110 s each on 4 vCPUs (AMD EPYC).", "PBE0-D3(BJ) relaxations and vibrations, in the DFT code (17 atoms): 709 s on 16 vCPUs (AMD EPYC).", "single points in four functionals, with PBE0's charges and bond orders, in the DFT code, 2 runs (17 atoms): 100 to 135 s each on 16 vCPUs (AMD EPYC).", "PBE0-D3(BJ) relaxations and vibrations, in the DFT code (13 atoms): 825 s on 8 vCPUs (Intel Xeon).", "single points in four functionals, with PBE0's charges and bond orders, in the DFT code, 2 runs (13 atoms): 133 to 218 s each on 8 vCPUs (AMD EPYC, Intel Xeon).", "PBE0-D3(BJ) relaxations and vibrations, in the DFT code (4 atoms): 23 s on 4 vCPUs (AMD EPYC).", "single points in four functionals, with PBE0's charges and bond orders, in the DFT code, 2 runs (4 atoms): 13 to 15 s each on 4 vCPUs (AMD EPYC).", "CCSD(T) in a triple-zeta basis, and MP2 in a quadruple-zeta one, in the DFT code, 2 runs (13 to 17 atoms): 34 to 55 s each on one H200.", "CCSD(T) in a triple-zeta basis, and MP2 in a quadruple-zeta one, in the DFT code (4 atoms): 8 s on 4 vCPUs (AMD EPYC).", "PBE0-D3(BJ) single points of the two unrelaxed fragments, in the DFT code (13 atoms): 37 s on 8 vCPUs (AMD EPYC).", "ωB97M-V relaxation and vibrations, in the DFT code, 2 runs (13 to 17 atoms): 1,908 to 2,488 s each on 16 vCPUs (Intel Xeon).", "ωB97M-V relaxation and vibrations, in the DFT code (4 atoms): 34 s on 4 vCPUs (AMD EPYC)."]}